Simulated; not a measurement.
{"series": "A radical breaks one of a surface atom's bonds (the etchant: OH; the atom's end groups: (OH)₂; the atom's bonds to the solid: 2; the atom that the radical attacks: the reacting one; the earlier steps: 1 × H₂O; the kind of bond: one to the solid)", "what_changes": "the surface and its site, and where an atom has unlike bonds the one that breaks", "about": "These values are gathered from the members' own records, and the series may have further members that aren't given here. A pair of members is compared in the methods that have both. The methods disagree on it if two put it in opposite orders, each by more than any stated margin, and it's otherwise too close to tell if one is within that margin. Signs are counted likewise. A percentage is null where the mean size is within the margin. Agreement between methods doesn't show that they're right.", "quantities": [{"quantity": "the largest rise on the whole way from the reactants to the products, any desorption included, in eV", "methods_and_checks": [{"for": ["Si(100)-(2×1), with one H on each dimer atom; site 1; (*Si)₂Si(OH)₂; bond to *Si (a back bond)", "Si(110), with one H on each top Si atom; site 1; (*Si)(*SiH)Si(OH)₂; bond to *Si (a back bond)", "Si(110), with one H on each top Si atom; site 1; (*Si)(*SiH)Si(OH)₂; bond to *SiH (a chain bond)"], "about": "Plane-wave PAW DFT on slabs in the DFT code, with no zero-point terms. A learned potential proposed the structures, r²SCAN+rVV10 converged them, and any other method is a single point on those. For five abstractions of H from silanes and germane by H or Br atoms in the gas, whose measured activation energies are 0.03 to 0.22 eV, r²SCAN+rVV10 and HSE06-D3(BJ) gave no barrier, and CCSD(T) on r²SCAN+rVV10's paths was 67% too low, so all missed our mark. The highest step of one atom's removal didn't predict the measured activation energies of eight whole etches of Si and SiO₂, and missed our mark. Three of those, all by halogens or their atoms, had a stage for which no path to a stable product was found, and the other five were off by 0.8 eV on average (about 80%). RPBE has no dispersion term, so can put a state that dispersion binds, as it does a large adsorbed molecule, far too high. The methods' agreement is therefore also counted without it."}, {"for": ["Si(111), with one H on each top Si atom; site 1; (*Si)₂Si(OH)₂; bond to *Si (a back bond)"], "about": "Plane-wave PAW DFT on slabs in the DFT code, with no zero-point terms. A learned potential proposed the structures, r²SCAN+rVV10 converged them, and any other method is a single point on those. For five abstractions of H from silanes and germane by H or Br atoms in the gas, whose measured activation energies are 0.03 to 0.22 eV, r²SCAN+rVV10 and HSE06-D3(BJ) gave no barrier, and CCSD(T) on r²SCAN+rVV10's paths was 67% too low, so all missed our mark. The highest step of one atom's removal didn't predict the measured activation energies of eight whole etches of Si and SiO₂, and missed our mark. Three of those, all by halogens or their atoms, had a stage for which no path to a stable product was found, and the other five were off by 0.8 eV on average (about 80%). RPBE has no dispersion term, so can put a state that dispersion binds, as it does a large adsorbed molecule, far too high. The methods' agreement is therefore also counted without it. A value “on a cluster” is a hybrid's on the slab, corrected to the named method on a cluster that is cut from it, and so isn't independent of that hybrid's."}], "members": [{"member": "Si(100)-(2×1), with one H on each dimer atom; site 1; (*Si)₂Si(OH)₂; bond to *Si (a back bond)", "note": "No path was found."}, {"member": "Si(110), with one H on each top Si atom; site 1; (*Si)(*SiH)Si(OH)₂; bond to *Si (a back bond)", "note": "No path was found. Earlier steps pressed their atoms into a tight place, and the value includes the relief of any strain there."}, {"member": "Si(110), with one H on each top Si atom; site 1; (*Si)(*SiH)Si(OH)₂; bond to *SiH (a chain bond)", "note": "No saddle was found. Its own record lists a doubt. Earlier steps pressed their atoms into a tight place, and the value includes the relief of any strain there.", "r²SCAN+rVV10": 0.0}, {"member": "Si(111), with one H on each top Si atom; site 1; (*Si)₂Si(OH)₂; bond to *Si (a back bond)", "note": "No saddle was found. Its own record lists a doubt. A search for the etchant's first reaction there has a record of its own. Its path was found by leading the etchant in along one line, and a free one may react elsewhere first.", "r²SCAN+rVV10": 0.0}]}, {"quantity": "the reaction energy, in eV", "methods_and_checks": [{"for": ["Si(100)-(2×1), with one H on each dimer atom; site 1; (*Si)₂Si(OH)₂; bond to *Si (a back bond)", "Si(110), with one H on each top Si atom; site 1; (*Si)(*SiH)Si(OH)₂; bond to *Si (a back bond)", "Si(110), with one H on each top Si atom; site 1; (*Si)(*SiH)Si(OH)₂; bond to *SiH (a chain bond)"], "about": "Plane-wave PAW DFT on slabs in the DFT code, with no zero-point terms. A learned potential proposed the structures, r²SCAN+rVV10 converged them, and any other method is a single point on those. For five abstractions of H from silanes and germane by H or Br atoms in the gas, whose measured activation energies are 0.03 to 0.22 eV, r²SCAN+rVV10 and HSE06-D3(BJ) gave no barrier, and CCSD(T) on r²SCAN+rVV10's paths was 67% too low, so all missed our mark. The highest step of one atom's removal didn't predict the measured activation energies of eight whole etches of Si and SiO₂, and missed our mark. Three of those, all by halogens or their atoms, had a stage for which no path to a stable product was found, and the other five were off by 0.8 eV on average (about 80%). RPBE has no dispersion term, so can put a state that dispersion binds, as it does a large adsorbed molecule, far too high. The methods' agreement is therefore also counted without it."}, {"for": ["Si(111), with one H on each top Si atom; site 1; (*Si)₂Si(OH)₂; bond to *Si (a back bond)"], "about": "Plane-wave PAW DFT on slabs in the DFT code, with no zero-point terms. A learned potential proposed the structures, r²SCAN+rVV10 converged them, and any other method is a single point on those. For five abstractions of H from silanes and germane by H or Br atoms in the gas, whose measured activation energies are 0.03 to 0.22 eV, r²SCAN+rVV10 and HSE06-D3(BJ) gave no barrier, and CCSD(T) on r²SCAN+rVV10's paths was 67% too low, so all missed our mark. The highest step of one atom's removal didn't predict the measured activation energies of eight whole etches of Si and SiO₂, and missed our mark. Three of those, all by halogens or their atoms, had a stage for which no path to a stable product was found, and the other five were off by 0.8 eV on average (about 80%). RPBE has no dispersion term, so can put a state that dispersion binds, as it does a large adsorbed molecule, far too high. The methods' agreement is therefore also counted without it. A value “on a cluster” is a hybrid's on the slab, corrected to the named method on a cluster that is cut from it, and so isn't independent of that hybrid's."}], "members": [{"member": "Si(100)-(2×1), with one H on each dimer atom; site 1; (*Si)₂Si(OH)₂; bond to *Si (a back bond)", "note": "Its own record lists a doubt. It's to the lowest product found. The first search's product gives -2.52 eV in r²SCAN+rVV10.", "r²SCAN+rVV10": -2.94, "HSE06-D3(BJ)": -2.83, "rev-vdW-DF2": -2.98, "RPBE": -2.51}, {"member": "Si(110), with one H on each top Si atom; site 1; (*Si)(*SiH)Si(OH)₂; bond to *Si (a back bond)", "note": "Its own record lists a doubt. Earlier steps pressed their atoms into a tight place, and the value includes the relief of any strain there.", "r²SCAN+rVV10": -3.53, "HSE06-D3(BJ)": -3.37, "rev-vdW-DF2": -3.57, "RPBE": -3.45}, {"member": "Si(110), with one H on each top Si atom; site 1; (*Si)(*SiH)Si(OH)₂; bond to *SiH (a chain bond)", "note": "Its own record lists a doubt. Earlier steps pressed their atoms into a tight place, and the value includes the relief of any strain there. Its path ends as Si49–O89–Si58, with the radical bridging the two atoms whose bond has parted.", "r²SCAN+rVV10": -2.53, "HSE06-D3(BJ)": -2.35, "rev-vdW-DF2": -2.61, "RPBE": -1.83}, {"member": "Si(111), with one H on each top Si atom; site 1; (*Si)₂Si(OH)₂; bond to *Si (a back bond)", "note": "Its own record lists a doubt. A search for the etchant's first reaction there has a record of its own. It's to the lowest product found. The path's own is -2.88 eV in r²SCAN+rVV10.", "r²SCAN+rVV10": -2.94, "CCSD(T) on a cluster": -2.92, "HSE06-D3(BJ)": -2.83, "rev-vdW-DF2": -2.99, "RPBE": -2.54, "ωB97M-V on a cluster": -2.97}], "agreement": {"margin": 0.03, "all methods but RPBE and CCSD(T) on a cluster and ωB97M-V on a cluster": {"on_each_member's_sign": {"agree": 4, "disagree": 0}, "on_each_pair's_order": {"agree": 5, "disagree": 0, "too_close_to_tell": 1}}, "all methods": {"on_each_member's_sign": {"agree": 4, "disagree": 0}, "on_each_pair's_order": {"agree": 5, "disagree": 0, "too_close_to_tell": 1}}, "HSE06-D3(BJ) against r²SCAN+rVV10": {"on_each_member's_sign": {"agree": 4, "disagree": 0}, "on_each_pair's_order": {"agree": 5, "disagree": 0, "too_close_to_tell": 1}, "mean_difference": 0.14, "mean_absolute_difference_as_percent_of_the_mean_size": 4.7, "mean_absolute_difference_in_changes_between_members_as_percent_of_their_mean_size": 8.7}, "rev-vdW-DF2 against r²SCAN+rVV10": {"on_each_member's_sign": {"agree": 4, "disagree": 0}, "on_each_pair's_order": {"agree": 5, "disagree": 0, "too_close_to_tell": 1}, "mean_difference": -0.0525, "mean_absolute_difference_as_percent_of_the_mean_size": 1.8, "mean_absolute_difference_in_changes_between_members_as_percent_of_their_mean_size": 4.3}, "RPBE against r²SCAN+rVV10": {"on_each_member's_sign": {"agree": 4, "disagree": 0}, "on_each_pair's_order": {"agree": 5, "disagree": 0, "too_close_to_tell": 1}, "mean_difference": 0.402, "mean_absolute_difference_as_percent_of_the_mean_size": 13.5, "mean_absolute_difference_in_changes_between_members_as_percent_of_their_mean_size": 63.0}}}]}